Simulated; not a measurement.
{"formula": "TcBr4", "space_group": "Pbca", "property": "electric field gradients and quadrupole couplings", "method": {"name": "r²SCAN+rVV10", "program": "dft", "known_error": "In our tests on 74 crystals, none a known magnet or with a U, 83 quadrupole couplings lay typically 10% from the measured ones, but small ones can be far off, and in four salts with nearly degenerate d orbitals Fe's Mössbauer splittings were mostly 1.6 to 3 times too large."}, "notes": ["The gradients are for atoms at rest. Vzz is the tensor's principal value of largest size. A coupling is the size of eQVzz/h, for the isotope's tabulated quadrupole moment Q (Stone, IAEA, INDC(NDS)-0833, 2021). A site's number counts its element's sites in the structure's order.", "The gradients are those of the magnetic state, whose order, uneven filling of the orbitals or slight distortion can give a site a gradient or an asymmetry that the structure's symmetry forbids. Where it makes a site's atoms differ, the largest is given. An NQR line leaves out the hyperfine field of that order, which would split it.", "The remaining notes are on the crystal's structure and ground state.", "Without a U, the gap in r²SCAN+rVV10 of a compound with moments on an open d shell can be several times too narrow.", "r²SCAN+rVV10 can choose the wrong magnetic order, or give one to a crystal that really has none."], "values": {"sites": {"Tc": {"Vzz_1e21_V_per_m2": 2.77, "asymmetry": 0.24, "isotope": "99Tc", "quadrupole_coupling_size_MHz": 8.65, "highest_NQR_line_MHz": 1.43}, "Br1": {"Vzz_1e21_V_per_m2": 35.1, "asymmetry": 0.21, "Vzz_axis": "towards a neighbouring Tc", "isotope": "79Br", "quadrupole_coupling_size_MHz": 262, "highest_NQR_line_MHz": 132}, "Br2": {"Vzz_1e21_V_per_m2": -31.1, "asymmetry": 0.42, "Vzz_axis": "at 90° to its shortest bond (to Tc)", "isotope": "79Br", "quadrupole_coupling_size_MHz": 232, "highest_NQR_line_MHz": 120}, "Br3": {"Vzz_1e21_V_per_m2": -31.2, "asymmetry": 0.42, "Vzz_axis": "at 90° to its shortest bond (to Tc)", "isotope": "79Br", "quadrupole_coupling_size_MHz": 233, "highest_NQR_line_MHz": 120}, "Br4": {"Vzz_1e21_V_per_m2": 35.0, "asymmetry": 0.21, "Vzz_axis": "towards a neighbouring Tc", "isotope": "79Br", "quadrupole_coupling_size_MHz": 261, "highest_NQR_line_MHz": 131}}}, "structure": {"cell": {"a": 6.346, "b": 12.217, "c": 14.816}, "sites": [["Tc", "8c", 0.0947, 0.1295, 0.1787], ["Br", "8c", 0.0567, 0.7496, 0.9315], ["Br", "8c", 0.0776, 0.7466, 0.1915], ["Br", "8c", 0.2329, 0.5122, 0.309], ["Br", "8c", 0.2461, 0.0081, 0.0687]], "relaxed_in": "r²SCAN+rVV10", "starting_structure": "a measured one from the Crystallography Open Database"}, "ground_state": {"method": "r²SCAN+rVV10", "program": "dft", "energy_above_hull_meV_per_atom": 0, "magnetic_order": "antiferromagnetic"}, "notes_on_the_results": {"notes": ["By Löwdin's projections, Br1's p orbital along the axis of Vzz holds 1.53 electrons, and the two across it 1.86 each on average; Br3's p orbital along the axis of Vzz holds 1.92 electrons, and the two across it 1.66 each on average; Br4's p orbital along the axis of Vzz holds 1.53 electrons, and the two across it 1.86 each on average. These counts move charge from anions to cations, so they compare only between sites with like neighbours, and to about 0.03 electron. In our tests such counts followed large changes of a gradient, but not always those of about 10%."]}, "run_times": {"this_property": ["r²SCAN+rVV10 single point with electric field gradients (80 atoms, 3×3×3 k-mesh, spin-polarised): 7.5 min on 16 vCPUs (AMD EPYC).", "r²SCAN+rVV10 single point (80 atoms, 3×3×3 k-mesh, spin-polarised): 11 min on 16 vCPUs (AMD EPYC).", "Together these used 4.9 vCPU-hours."]}}